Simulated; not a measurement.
{"formula": "Na3Nd(BO3)2", "space_group": "P2_1/c", "property": "Bader charges", "method": {"name": "r²SCAN, with Bader's analysis of the density", "program": "our DFT code", "known_error": "In our tests on ten compounds of lanthanides with 4f in the core, our DFT code's charge on the lanthanide was 0.03 to 0.08 e higher than VASP's, and no other element's differed by more."}, "notes": ["A Bader charge is not an oxidation state: in a salt it's usually smaller, and in an alloy it also counts how the atoms share the space.", "Our own script averages the atoms' charges, and gives any maximum of the density on a bond between two like atoms of a non-metal or metalloid to those atoms.", "The remaining notes are on the crystal's structure and ground state.", "Nd is calculated as trivalent, with its 4f electrons held in the core, so their moment and levels are left out. Its PAW file is pslibrary's, regenerated with an added f projector that was set by agreement with VASP.", "The gap in r²SCAN is usually too narrow, but the 4f levels that are left out, above all Pr's and Tb's, can really lie inside a wide gap, and make the real one narrower still."], "structure": {"cell": {"a": 6.624, "b": 8.756, "c": 12.047, "beta": 122.68}, "sites": [["Na", "4e", 0.0799, 0.1843, 0.1051], ["Na", "4e", 0.0811, 0.06, 0.3894], ["Na", "4e", 0.3236, 0.7323, 0.8427], ["Nd", "4e", 0.4868, 0.6157, 0.6442], ["B", "4e", 0.0826, 0.1012, 0.8618], ["B", "4e", 0.3651, 0.5672, 0.1237], ["O", "4e", 0.1129, 0.6028, 0.6286], ["O", "4e", 0.1229, 0.2169, 0.7982], ["O", "4e", 0.2468, 0.5197, 0.4118], ["O", "4e", 0.2895, 0.081, 0.6158], ["O", "4e", 0.3123, 0.6513, 0.015], ["O", "4e", 0.4913, 0.6358, 0.2477]], "relaxed_in": "r²SCAN", "starting_structure": "a measured one from the Crystallography Open Database"}, "values": {"mean_charges_e": {"Na": 0.88, "Nd": 2.25, "B": 2.38, "O": -1.61}, "mean_basin_volumes_Å3": {"Na": 8.6, "Nd": 16.0, "B": 1.8, "O": 16.9}}, "ground_state": {"method": "r²SCAN", "program": "our DFT code", "energy_above_hull_meV_per_atom": 0, "magnetic_order_without_4f_moments": "none"}, "run_times": {"this_property": ["Our DFT code, r²SCAN single point with Bader charges (48 atoms, 72 k-points): 55 s on 16 vCPUs (AMD EPYC)."]}}